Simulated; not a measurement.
{"material": "amorphous Ti₅₉Ta₄₁ oxide", "family": "optical oxide films and glasses", "design": {"base": "Ti", "second": "Ta", "second_percent": 41, "third": null, "third_percent": 0, "fourth": null, "fourth_percent": 0}, "nominal_atomic_percent": {"O": 68.8, "Ta": 12.79, "Ti": 18.41}, "method": "One cell of this glass, which learned potentials quenched from the melt and DFT then relaxed. One cell's values scatter about the glass's. Springs kept the hot anions from pairing. So fast a quench leaves more disorder than a real glass has, and the composition may really crystallise or unmix. VASP then calculated the cells in r²SCAN+rVV10 at one k-point, without spin. A cell counts as relaxed if no force is over 0.15 eV/Å. A learned potential proposes how the ions follow a strain or a field, and directions in which it slides are pinned. That can leave one cell's modulus a fifth too high. The moduli are Voigt's averages, an upper bound. Neighbours are counted within 1.32 times the cation's usual distance to its three nearest anions, and their means are over the cations. The mean bond length averages each kind of bond's median. The formation energy is from the elements' crystals and molecules, whose runs had their own cutoff and k-meshes, with no correction. The electrons' responses are plain r²SCAN's. The spectrum is of independent electrons on a finer mesh, with the empty bands raised by HSE06's shift. Tauc's line is fitted where α is 30,000 to 200,000 per cm, and no gap is given where it ends well below the cells' lowest transitions. The index is at 633 nm, from ε∞ in a finite field, with that spectrum's dispersion.", "check_against_measurements": {"summary": "Against measurements on dense films and bulk glasses of oxides and oxynitrides, this method's mean error, and its root-mean-square error in a change, were: density 1% low and 5% (45 cases); Young's modulus 18% low and 21% (29 cases); index 1% high and 3% (34 cases); dielectric constant κ 3% low and 37% (76 cases); Tauc gap 13% low and 23% (31 cases, and 1 with no value). Over amorphous materials of all sorts, they were 1% high and 2% for 50 bond lengths, and 1% high and 13% for 53 coordination numbers. No formation energy or thermal conductivity was compared.", "properties": {"density": {"bar": "met", "least_change_taken_as_resolved": "12%"}, "Young's modulus": {"bar": "missed, with an error in a change of 21% (23% among films), against a bar of 11% and 64% for predicting no change", "least_change_taken_as_resolved": "26%"}, "refractive index": {"bar": "missed, with an error in a change of 4.1% among films, against a bar of 3.5% and 19% for predicting no change", "least_change_taken_as_resolved": "7%"}, "dielectric constant κ": {"bar": "missed, with an error in a change of 37% (45% among films), against a bar of 15% and 90% for predicting no change", "least_change_taken_as_resolved": "57%"}, "Tauc gap": {"bar": "missed, with an error in a change of 23%, against a bar of 9% and 39% for predicting no change", "least_change_taken_as_resolved": "26%"}, "mean bond length": {"bar": "missed, with an error in a change of 2.7% among films, against a bar of 2% and 22% for predicting no change", "least_change_taken_as_resolved": "4%"}, "mean coordination number": {"bar": "missed, with an error in a change of 13% (15% among films), against a bar of 10% and 69% for predicting no change", "least_change_taken_as_resolved": "17%"}}}, "atoms_in_the_cell": {"O": 66, "Ta": 12, "Ti": 18}, "density_g_per_cm3": 5.804, "youngs_modulus_gpa": 96.347, "mean_coordination": 5.733, "mean_bond_length_angstrom": 1.958, "formation_energy_ev_per_atom": -3.164, "static_dielectric_constant": 24.776, "refractive_index": 2.293, "tauc_gap_ev": 4.102, "bulk_modulus_gpa": 74.85, "shear_modulus_gpa": 37.475, "electronic_dielectric_constant": 4.983, "hse06_gap_between_levels_at_gamma_ev": 4.148, "failures": [], "structure_from_the_learned_potential": {"cubic_cell_side_angstrom": 10.566, "positions_angstrom": {"O": [[0.711, 3.612, 0.001], [4.878, 1.522, 2.239], [2.189, 2.084, 2.08], [2.884, 2.922, 9.181], [1.404, 0.848, 4.837], [7.765, 3.309, 9.648], [8.365, 9.797, 5.658], [4.061, 7.688, 6.923], [1.532, 7.613, 7.872], [5.387, 4.219, 7.603], [3.012, 5.349, 8.13], [6.287, 7.251, 3.892], [3.297, 8.966, 4.676], [0.308, 9.304, 2.852], [9.94, 2.881, 8.463], [0.672, 3.938, 6.466], [7.639, 2.2, 3.604], [0.396, 0.484, 10.087], [5.113, 9.391, 0.964], [3.763, 6.684, 3.35], [8.326, 0.679, 8.17], [9.517, 7.925, 8.55], [9.758, 1.81, 6.203], [7.023, 1.013, 0.44], [10.41, 7.769, 0.929], [0.667, 5.497, 9.017], [1.449, 8.584, 10.02], [3.883, 4.244, 2.738], [2.372, 3.454, 4.521], [8.715, 4.465, 4.9], [3.532, 2.244, 6.611], [10.39, 9.9, 7.449], [1.53, 1.371, 7.691], [3.954, 0.852, 4.324], [7.482, 2.806, 6.581], [3.572, 10.209, 7.275], [9.039, 6.02, 10.123], [1.29, 4.693, 2.304], [5.481, 1.686, 8.16], [2.438, 5.911, 5.539], [9.179, 5.708, 2.621], [5.738, 9.025, 5.336], [7.267, 8.665, 10.319], [5.228, 5.873, 5.868], [4.508, 1.424, 10.322], [5.489, 3.717, 0.118], [0.678, 8.843, 5.408], [6.814, 10.259, 3.091], [6.146, 0.871, 5.703], [5.265, 2.996, 4.635], [5.672, 6.577, 1.099], [9.062, 7.777, 4.547], [6.71, 4.39, 2.4], [7.866, 7.477, 6.878], [9.35, 10.283, 1.098], [2.334, 10.059, 1.64], [8.645, 4.985, 7.872], [1.044, 6.829, 3.493], [3.103, 10.295, 9.625], [8.135, 8.347, 2.384], [4.056, 7.666, 9.399], [10.154, 2.888, 3.333], [9.198, 3.527, 1.175], [6.224, 6.561, 8.919], [3.328, 5.211, 0.367], [10.349, 6.516, 6.397]], "Ta": [[3.584, 1.317, 8.558], [9.645, 8.388, 6.471], [8.441, 3.915, 2.989], [9.446, 4.151, 9.892], [9.91, 7.379, 2.817], [10.331, 0.932, 8.432], [7.587, 9.92, 1.188], [4.659, 7.399, 4.906], [9.201, 3.742, 6.515], [2.39, 5.43, 3.677], [4.733, 6.032, 7.737], [1.687, 2.315, 5.946]], "Ti": [[0.666, 9.626, 0.891], [8.038, 6.668, 8.452], [5.52, 2.833, 6.433], [6.088, 1.403, 3.768], [8.055, 0.91, 6.442], [0.603, 3.124, 1.882], [0.202, 7.227, 9.653], [7.389, 8.664, 4.134], [1.558, 9.657, 4.174], [2.907, 8.719, 8.493], [3.931, 0.177, 0.975], [3.52, 2.467, 3.215], [2.278, 4.504, 9.78], [6.299, 2.282, 9.898], [5.602, 7.837, 10.495], [4.416, 10.286, 5.621], [1.343, 5.938, 7.016], [5.146, 4.83, 1.43]]}}, "structure_relaxed_by_dft": {"cubic_cell_side_angstrom": 10.537, "positions_angstrom": {"O": [[0.697, 3.602, 0.0], [4.882, 1.532, 2.229], [2.186, 2.039, 2.055], [2.869, 2.936, 9.157], [1.429, 0.816, 4.794], [7.736, 3.303, 9.624], [8.35, 9.782, 5.629], [4.066, 7.667, 6.902], [1.52, 7.58, 7.843], [5.349, 4.185, 7.609], [2.974, 5.338, 8.104], [6.293, 7.216, 3.873], [3.301, 8.912, 4.666], [0.287, 9.299, 2.837], [9.901, 2.896, 8.433], [0.669, 3.971, 6.46], [7.643, 2.19, 3.679], [0.425, 0.539, 10.082], [5.164, 9.384, 0.959], [3.784, 6.632, 3.317], [8.299, 0.707, 8.114], [9.511, 7.929, 8.535], [9.795, 1.851, 6.173], [6.994, 0.999, 0.419], [10.412, 7.752, 0.925], [0.636, 5.477, 8.986], [1.436, 8.6, 9.969], [3.856, 4.197, 2.717], [2.344, 3.425, 4.509], [8.697, 4.489, 4.884], [3.496, 2.222, 6.58], [10.361, 9.894, 7.431], [1.528, 1.369, 7.676], [3.986, 0.813, 4.294], [7.474, 2.826, 6.568], [3.543, 10.175, 7.26], [9.003, 6.032, 10.135], [1.282, 4.644, 2.286], [5.456, 1.666, 8.14], [2.446, 5.888, 5.514], [9.164, 5.683, 2.618], [5.741, 8.99, 5.325], [7.265, 8.588, 10.242], [5.238, 5.837, 5.862], [4.475, 1.452, 10.313], [5.468, 3.737, 0.103], [0.684, 8.802, 5.386], [6.805, 10.234, 3.064], [6.13, 0.879, 5.704], [5.233, 2.987, 4.625], [5.675, 6.563, 1.112], [9.034, 7.748, 4.538], [6.679, 4.346, 2.41], [7.832, 7.502, 6.903], [9.313, 10.24, 1.053], [2.355, 9.995, 1.64], [8.605, 5.029, 7.888], [1.071, 6.817, 3.457], [3.131, 10.26, 9.613], [8.121, 8.318, 2.356], [4.012, 7.643, 9.397], [10.132, 2.84, 3.328], [9.155, 3.497, 1.184], [6.174, 6.536, 8.917], [3.316, 5.227, 0.373], [10.302, 6.494, 6.371]], "Ta": [[3.557, 1.32, 8.54], [9.618, 8.372, 6.458], [8.421, 3.891, 2.997], [9.409, 4.165, 9.876], [9.885, 7.36, 2.806], [10.301, 0.955, 8.421], [7.545, 9.86, 1.154], [4.661, 7.349, 4.885], [9.162, 3.8, 6.523], [2.386, 5.397, 3.651], [4.71, 5.997, 7.725], [1.611, 2.295, 5.92]], "Ti": [[0.662, 9.617, 0.887], [7.993, 6.715, 8.499], [5.486, 2.81, 6.413], [6.078, 1.391, 3.752], [8.06, 0.937, 6.381], [0.599, 3.069, 1.865], [0.216, 7.219, 9.629], [7.371, 8.641, 4.118], [1.566, 9.597, 4.141], [2.888, 8.696, 8.46], [3.928, 0.177, 0.975], [3.499, 2.434, 3.213], [2.259, 4.507, 9.761], [6.268, 2.281, 9.863], [5.569, 7.805, 10.463], [4.409, 10.233, 5.612], [1.329, 5.899, 6.981], [5.129, 4.82, 1.439]]}}, "run_times": ["melt and quench on the learned potential PET-MAD-S 1.6 (with VASP's single points, to correct its pressure), 2 runs (96 to 103 atoms): 7,412 to 14,691 s each on 4 vCPUs (AMD EPYC).", "r²SCAN+rVV10 relaxation in VASP, 6 runs (96 to 103 atoms): 533 to 8,308 s each on 16 vCPUs (AMD EPYC, Intel Xeon).", "r²SCAN response to a field in VASP, 4 runs (96 to 103 atoms): 867 to 3,500 s each on 16 vCPUs (AMD EPYC, Intel Xeon).", "r²SCAN+rVV10 force constants in VASP, 4 runs (96 to 103 atoms): 612 to 958 s each on 16 vCPUs (AMD EPYC).", "r²SCAN+rVV10 elastic constants in VASP, 6 runs (96 to 103 atoms): 899 to 1,619 s each on 16 vCPUs (AMD EPYC, Intel Xeon).", "HSE06 levels in VASP, 4 runs (96 to 103 atoms): 180 to 322 s each on 16 vCPUs (AMD EPYC, Intel Xeon).", "r²SCAN optical spectrum in VASP, 4 runs (96 to 103 atoms): 924 to 1,248 s each on 16 vCPUs (AMD EPYC).", "melt and quench on the learned potential PET-MAD-S 1.6, 4 runs (96 atoms): 8,002 to 9,063 s each on 4 vCPUs (AMD EPYC)."]}